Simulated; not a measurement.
{"formula": "La6GaAl2", "space_group": "Immm", "property": "Bader charges", "method": {"name": "r²SCAN, with Bader's analysis of the density", "program": "our DFT code", "known_error": "In our tests on over 100 crystals, our DFT code's and VASP's mean charges of an element differed by 0.01 e in the median, and by about 0.3 e at most, in perchlorates, where our DFT code's match a calculation with all the electrons."}, "notes": ["Sites are numbered by element in the order of the structure's list, and are given only where an element's atoms differ by 0.05 e or more.", "A Bader charge is not an oxidation state: in a salt it's usually smaller, and in an alloy it also counts how the atoms share the space.", "Our own script averages the atoms' charges, and gives any maximum of the density on a bond between two like atoms of a non-metal or metalloid to those atoms.", "Electrons between the atoms, as in an electride, count as an atom's unless the density has a maximum there."], "values": {"mean_charges_e": {"La": 0.77, "Ga": -1.83, "Al": -1.38}, "charges_of_unlike_sites_e": {"La1": 0.79, "La2": 0.68, "La3": 0.83, "Ga1": -1.73, "Ga2": -1.94, "Al1": -1.32, "Al2": -1.44}, "mean_basin_volumes_Å3": {"La": 31.3, "Ga": 38.7, "Al": 31.1}}, "structure": {"cell": {"a": 10.362, "b": 10.339, "c": 10.774}, "sites": [["La", "8l", 0, 0.2828, 0.3288], ["La", "8m", 0.196, 0, 0.2541], ["La", "8n", 0.1728, 0.2622, 0], ["Ga", "2a", 0, 0, 0], ["Ga", "2c", 0.5, 0.5, 0], ["Al", "4e", 0.3649, 0, 0], ["Al", "4j", 0.5, 0, 0.3782]], "relaxed_in": "r²SCAN", "starting_structure": "a calculated one from the Alexandria database"}, "ground_state": {"method": "r²SCAN", "program": "our DFT code", "energy_above_hull_meV_per_atom": 85, "magnetic_order": "none"}, "run_times": {"this_property": ["Our DFT code, r²SCAN single point with Bader charges (18 atoms, 192 k-points): 21 s on 16 vCPUs (AMD EPYC)."]}}